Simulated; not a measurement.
{"material": "amorphous Nb₅₃Ba₂₇Si₂₀ oxide", "family": "optical oxide films and glasses", "design": {"base": "Nb", "second": "Si", "second_percent": 20, "third": "Ba", "third_percent": 27, "fourth": null, "fourth_percent": 0}, "nominal_atomic_percent": {"Ba": 9.02, "Nb": 17.7, "O": 66.61, "Si": 6.68}, "method": "One cell of this glass, which learned potentials quenched from the melt and DFT then relaxed. One cell's values scatter about the glass's. Springs kept the hot anions from pairing. So fast a quench leaves more disorder than a real glass has, and the composition may really crystallise or unmix. VASP then calculated the cells in r²SCAN+rVV10 at one k-point, without spin. A cell counts as relaxed if no force is over 0.15 eV/Å. A learned potential proposes how the ions follow a strain or a field, and directions in which it slides are pinned. That can leave one cell's modulus a fifth too high. The moduli are Voigt's averages, an upper bound. Neighbours are counted within 1.32 times the cation's usual distance to its three nearest anions, and their means are over the cations. The mean bond length averages each kind of bond's median. The formation energy is from the elements' crystals and molecules, whose runs had their own cutoff and k-meshes, with no correction. The electrons' responses are plain r²SCAN's. The spectrum is of independent electrons on a finer mesh, with the empty bands raised by HSE06's shift. Tauc's line is fitted where α is 30,000 to 200,000 per cm, and no gap is given where it ends well below the cells' lowest transitions. The index is at 633 nm, from ε∞ in a finite field, with that spectrum's dispersion.", "check_against_measurements": {"summary": "Against measurements on dense films and bulk glasses of oxides and oxynitrides, this method's mean error, and its root-mean-square error in a change, were: density 1% low and 5% (45 cases); Young's modulus 18% low and 21% (29 cases); index 1% high and 3% (34 cases); dielectric constant κ 3% low and 37% (76 cases); Tauc gap 13% low and 23% (31 cases, and 1 with no value). Over amorphous materials of all sorts, they were 1% high and 2% for 50 bond lengths, and 1% high and 13% for 53 coordination numbers. No formation energy or thermal conductivity was compared.", "properties": {"density": {"bar": "met", "least_change_taken_as_resolved": "12%"}, "Young's modulus": {"bar": "missed, with an error in a change of 21% (23% among films), against a bar of 11% and 64% for predicting no change", "least_change_taken_as_resolved": "26%"}, "refractive index": {"bar": "missed, with an error in a change of 4.1% among films, against a bar of 3.5% and 19% for predicting no change", "least_change_taken_as_resolved": "7%"}, "dielectric constant κ": {"bar": "missed, with an error in a change of 37% (45% among films), against a bar of 15% and 90% for predicting no change", "least_change_taken_as_resolved": "57%"}, "Tauc gap": {"bar": "missed, with an error in a change of 23%, against a bar of 9% and 39% for predicting no change", "least_change_taken_as_resolved": "26%"}, "mean bond length": {"bar": "missed, with an error in a change of 2.7% among films, against a bar of 2% and 22% for predicting no change", "least_change_taken_as_resolved": "4%"}, "mean coordination number": {"bar": "missed, with an error in a change of 13% (15% among films), against a bar of 10% and 69% for predicting no change", "least_change_taken_as_resolved": "17%"}}}, "atoms_in_the_cell": {"Ba": 9, "Nb": 18, "O": 68, "Si": 7}, "density_g_per_cm3": 4.224, "youngs_modulus_gpa": 49.162, "mean_coordination": 5.853, "mean_bond_length_angstrom": 2.238, "formation_energy_ev_per_atom": -3.041, "static_dielectric_constant": 15.254, "refractive_index": 1.875, "tauc_gap_ev": 4.542, "bulk_modulus_gpa": 44.652, "shear_modulus_gpa": 18.672, "electronic_dielectric_constant": 3.389, "hse06_gap_between_levels_at_gamma_ev": 4.51, "failures": [], "structure_from_the_learned_potential": {"cubic_cell_side_angstrom": 11.804, "positions_angstrom": {"Ba": [[7.346, 3.56, 6.293], [7.958, 7.054, 4.148], [7.334, 7.202, 8.709], [1.08, 7.285, 3.501], [5.205, 7.895, 0.586], [5.512, 10.734, 6.645], [1.262, 2.287, 11.775], [0.964, 11.368, 7.844], [8.857, 2.886, 0.044]], "Nb": [[9.376, 1.272, 3.703], [6.886, 1.4, 9.102], [1.522, 3.465, 3.736], [4.799, 1.838, 0.312], [6.19, 1.803, 3.042], [4.573, 5.141, 3.709], [9.546, 7.141, 0.828], [8.029, 10.287, 1.776], [4.602, 10.746, 3.14], [9.192, 10.085, 5.31], [5.386, 4.289, 9.54], [2.499, 10.714, 0.028], [4.434, 6.388, 6.543], [11.209, 8.426, 6.795], [0.899, 11.56, 3.348], [11.052, 5.284, 10.223], [1.736, 7.722, 11.533], [11.263, 11.092, 0.015]], "O": [[5.962, 5.504, 10.685], [11.148, 3.558, 10.668], [0.241, 6.55, 11.302], [9.889, 4.61, 4.526], [5.383, 2.319, 10.292], [8.24, 9.834, 9.351], [10.39, 8.416, 5.049], [8.012, 8.059, 1.432], [10.803, 0.105, 3.271], [1.108, 8.909, 6.926], [4.426, 9.614, 4.482], [10.718, 10.477, 10.047], [3.434, 10.185, 1.681], [3.417, 4.304, 9.48], [6.461, 2.499, 1.2], [10.915, 7.639, 1.815], [2.543, 7.241, 1.237], [6.033, 8.821, 10.207], [1.076, 11.553, 1.364], [10.25, 8.404, 8.478], [9.911, 2.885, 2.531], [2.786, 2.517, 4.892], [7.323, 10.559, 11.771], [1.003, 0.577, 5.203], [6.128, 11.42, 9.529], [1.136, 2.071, 2.687], [10.166, 4.007, 6.994], [8.684, 9.649, 3.465], [5.712, 5.395, 5.282], [0.044, 4.668, 2.8], [5.179, 3.271, 3.612], [5.2, 7.931, 6.94], [6.863, 1.187, 7.303], [6.18, 9.935, 2.33], [8.471, 1.242, 9.846], [10.551, 10.357, 6.669], [2.936, 0.114, 3.79], [0.915, 9.851, 3.687], [0.498, 3.853, 5.342], [3.647, 3.1, 0.683], [7.725, 2.398, 3.967], [1.206, 11.59, 10.636], [2.78, 4.675, 3.032], [9.858, 10.31, 0.993], [10.762, 0.99, 0.106], [9.569, 5.536, 11.477], [9.755, 5.689, 8.856], [3.098, 9.2, 10.948], [10.275, 2.119, 5.198], [9.25, 5.542, 2.232], [9.553, 8.175, 10.934], [7.831, 9.284, 6.14], [5.506, 6.106, 2.564], [3.26, 0.347, 6.565], [2.874, 6.069, 7.588], [3.499, 6.409, 4.843], [0.803, 9.343, 0.167], [8.659, 0.087, 5.031], [4.955, 0.685, 1.873], [2.699, 6.749, 10.143], [5.67, 0.346, 4.193], [3.611, 0.428, 11.467], [8.075, 0.362, 2.345], [5.442, 5.272, 7.883], [8.487, 6.043, 6.606], [7.018, 3.442, 8.893], [11.175, 6.466, 6.743], [0.876, 5.167, 9.105]], "Si": [[9.89, 5.616, 7.24], [6.88, 10.161, 10.258], [10.733, 3.616, 5.537], [2.629, 0.918, 5.229], [2.437, 5.561, 9.075], [10.235, 4.456, 2.909], [9.713, 9.257, 9.75]]}}, "structure_relaxed_by_dft": {"cubic_cell_side_angstrom": 11.812, "positions_angstrom": {"Ba": [[7.366, 3.549, 6.28], [7.932, 7.048, 4.152], [7.32, 7.227, 8.676], [1.091, 7.272, 3.558], [5.195, 7.846, 0.559], [5.441, 10.729, 6.679], [1.269, 2.319, 0.025], [0.824, 11.53, 7.857], [8.857, 2.893, 11.794]], "Nb": [[9.381, 1.258, 3.666], [6.926, 1.393, 9.082], [1.542, 3.466, 3.727], [4.822, 1.81, 0.282], [6.224, 1.755, 3.024], [4.601, 5.111, 3.692], [9.599, 7.156, 0.83], [8.039, 10.231, 1.792], [4.605, 10.739, 3.128], [9.161, 10.097, 5.369], [5.417, 4.277, 9.534], [2.485, 10.731, 0.013], [4.445, 6.357, 6.54], [11.211, 8.471, 6.841], [0.92, 11.561, 3.35], [11.063, 5.281, 10.218], [1.717, 7.73, 11.55], [11.261, 11.117, 0.034]], "O": [[5.989, 5.524, 10.658], [11.159, 3.55, 10.676], [0.2, 6.59, 11.284], [9.9, 4.62, 4.508], [5.419, 2.302, 10.278], [8.238, 9.843, 9.368], [10.377, 8.471, 5.089], [8.051, 8.074, 1.458], [10.838, 0.134, 3.24], [1.082, 9.013, 6.994], [4.369, 9.609, 4.471], [10.707, 10.514, 10.068], [3.406, 10.226, 1.669], [3.448, 4.282, 9.476], [6.51, 2.421, 1.172], [10.968, 7.642, 1.831], [2.495, 7.262, 1.271], [6.027, 8.833, 10.207], [1.071, 11.546, 1.358], [10.252, 8.395, 8.522], [9.88, 2.894, 2.498], [2.79, 2.533, 4.903], [7.323, 10.556, 11.796], [0.987, 0.592, 5.199], [6.135, 11.445, 9.563], [1.163, 2.053, 2.693], [10.194, 4.025, 6.979], [8.648, 9.667, 3.511], [5.727, 5.36, 5.274], [0.047, 4.638, 2.778], [5.207, 3.245, 3.572], [5.222, 7.905, 6.911], [6.839, 1.174, 7.282], [6.165, 9.909, 2.317], [8.546, 1.219, 9.766], [10.494, 10.37, 6.758], [2.944, 0.116, 3.821], [0.906, 9.849, 3.698], [0.511, 3.865, 5.336], [3.698, 3.106, 0.642], [7.731, 2.395, 3.966], [1.183, 11.648, 10.657], [2.804, 4.663, 3.007], [9.853, 10.322, 1.016], [10.755, 1.007, 0.146], [9.59, 5.551, 11.486], [9.762, 5.68, 8.853], [3.086, 9.194, 10.964], [10.277, 2.134, 5.17], [9.275, 5.565, 2.224], [9.566, 8.22, 10.979], [7.785, 9.307, 6.196], [5.538, 6.114, 2.573], [3.229, 0.382, 6.601], [2.902, 6.082, 7.625], [3.501, 6.356, 4.846], [0.784, 9.365, 0.123], [8.705, 0.098, 5.038], [4.924, 0.683, 1.873], [2.717, 6.712, 10.209], [5.691, 0.301, 4.185], [3.606, 0.43, 11.448], [8.071, 0.334, 2.378], [5.467, 5.246, 7.873], [8.509, 6.062, 6.592], [7.064, 3.432, 8.898], [11.198, 6.505, 6.752], [0.895, 5.157, 9.127]], "Si": [[9.914, 5.636, 7.234], [6.882, 10.175, 10.278], [10.75, 3.623, 5.516], [2.616, 0.934, 5.246], [2.462, 5.55, 9.104], [10.239, 4.455, 2.89], [9.714, 9.278, 9.774]]}}, "run_times": ["melt and quench on the learned potential PET-MAD-S 1.6 (with VASP's single points, to correct its pressure), 6 runs (99 to 104 atoms): 8,626 to 9,340 s each on 4 vCPUs (AMD EPYC).", "r²SCAN+rVV10 relaxation in VASP, 6 runs (99 to 104 atoms): 611 to 2,366 s each on 16 vCPUs (AMD EPYC, Intel Xeon).", "r²SCAN response to a field in VASP, 4 runs (99 to 102 atoms): 2,970 to 4,806 s each on 16 vCPUs (AMD EPYC, Intel Xeon).", "r²SCAN+rVV10 force constants in VASP, 4 runs (99 to 102 atoms): 629 to 920 s each on 16 vCPUs (AMD EPYC, Intel Xeon).", "r²SCAN+rVV10 elastic constants in VASP, 6 runs (99 to 104 atoms): 1,049 to 2,168 s each on 16 vCPUs (AMD EPYC, Intel Xeon).", "HSE06 levels in VASP, 4 runs (99 to 102 atoms): 397 to 1,471 s each on 16 vCPUs (AMD EPYC, Intel Xeon).", "r²SCAN optical spectrum in VASP, 4 runs (99 to 102 atoms): 1,097 to 1,396 s each on 16 vCPUs (AMD EPYC)."]}